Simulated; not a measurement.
{"formula": "Y2Cu2O5", "space_group": "Pnma", "property": "surface energy and band edges", "of": {"face": "(0 1 0)", "termination": "Y, with 2 O at 0.73 Å beneath it as cut"}, "method": {"name": "r²SCAN on a slab, with HSE06 for the band edges that are marked so", "program": "dft", "known_error": "Magnets with a gap are untested, and on ten faces of other crystals ionisation energies were on average 0.8 eV too low in r²SCAN and 0.4 eV off in HSE06, and up to 1.7 and 1.1 too low."}, "notes": ["Those differ slightly, which adds to the error of any difference between the runs, and can by itself fail a check.", "The slab was started in the crystal's magnetic order, and no other was tried at the face.", "The band edges are the crystal's own, and leave out the face's states in the gap.", "The moments are sizes, for each element's outermost atoms, however deep those lie. Each is within a sphere whose radius is about 0.4 of its atom's shortest bond, so a change in that bond at the face changes the value by that alone.", "The cut breaks 27.1 Y–O (2.26 to 2.37 Å) bonds per nm², for the two new faces together.", "The slab's atoms weren't shaken in DFT, so any distortion that orders the orbitals at the face may have been missed. In our tests with a U on six faces whose ions have a choice of orbitals, shaking lowered two surface energies, by 12 and 23%.", "The slab is bare and stoichiometric. A learned potential (PET-OMat) chose its cut and starting positions, from which r²SCAN relaxed it, with its middle held. A reconstruction may have been missed.", "The remaining notes are on the crystal's structure and ground state.", "A real form can lie above another if it is made at high pressure or temperature. DFT can also misrank two forms, as r²SCAN puts rutile above anatase, and hcp Co above bcc.", "r²SCAN can choose the wrong magnetic order, or give one to a crystal that really has none."], "caution": "Some of these results are doubtful; see the notes after them.", "structure": {"cell": {"a": 6.199, "b": 11.181, "c": 7.133}, "sites": [["Y", "8d", 0.2483, 0.0223, 0.1201], ["Cu", "4c", 0.4096, 0.25, 0.881], ["Cu", "4c", 0.4301, 0.25, 0.3521], ["O", "4c", 0.251, 0.25, 0.1174], ["O", "8d", 0.0683, 0.5874, 0.3568], ["O", "8d", 0.0983, 0.588, 0.8882]], "relaxed_in": "r²SCAN", "starting_structure": "a measured one from the Crystallography Open Database", "slab": {"atoms": 144, "thickness_A": 22.4, "surface_cell": {"a": 6.2, "b": 14.27, "gamma": 90.0}}}, "values": {"surface_energy_J_per_m2": 1.96, "ionisation_energy_eV": 3.5, "electron_affinity_eV": 2.74, "ionisation_energy_hse06_eV": 4.4, "electron_affinity_hse06_eV": 2.01, "gap_at_face_eV": 0.22, "empty_surface_states_below_conduction_bottom_eV": 0.54, "tensile_surface_stress_averaged_over_directions_N_per_m": 2.7, "outer_atoms_move_out_from_slab_middle_A": {"Y": -0.71}, "moment_within_spheres_of_topmost_atoms_μB": {"Cu": {"least": 0.03, "greatest": 0.56}}, "their_moment_within_spheres_in_the_crystal_μB": {"Cu": 0.52}}, "ground_state": {"method": "r²SCAN", "program": "dft", "energy_above_hull_meV_per_atom": 47, "magnetic_order": "antiferromagnetic"}, "notes_on_the_results": {"notes": ["Relaxing moves Y atoms by up to 1.1 Å, so the values are of a face that has rearranged, and may no longer end as it was cut.", "The surface stress isn't converged with thickness: a thinner slab gives 3.6 N/m.", "Another cut of this face, which the learned potential puts about as low or lower, wasn't calculated to the end or failed a check.", "The remaining notes are on the crystal's structure and ground state.", "Another structure of this formula, a measured one (COD 1539599) in space group Pna2_1, lies 16 meV per atom below the crystal.", "Without a U, the gap in r²SCAN of a compound with moments on an open d shell can be several times too narrow."]}, "run_times": {"this_property": ["The learned potential PET-OMat, first guess at the structure, which DFT may not use (72 atoms): 21 s on 4 vCPUs (AMD EPYC).", "The learned potential PET-OMat, screening and relaxations of candidate slabs, 5 runs: from 10 s (at most 96 atoms) to 8.4 min (at most 200 atoms, 4 faces) on 16 vCPUs (AMD EPYC), summing to 17 min.", "r²SCAN relaxation in a fixed cell, 5 runs (spin-polarised, cell with vacuum): from 2.8 min (144 atoms, 4 k-points, 5 steps) to 16 min (144 atoms, 8 k-points, 13 steps) on 16 vCPUs, summing to 32 min.", "r²SCAN relaxation in a fixed cell (216 atoms, 4 k-points, spin-polarised, cell with vacuum, 5 steps): 3.3 min on 32 vCPUs (AMD EPYC).", "r²SCAN single point, 12 runs: from 29 s (72 atoms, 6 k-points, cell with vacuum) to 14 min (216 atoms, 10 k-points, spin-polarised, cell with vacuum) on 16 vCPUs (AMD EPYC), summing to 47 min.", "r²SCAN single point (144 atoms, 36 k-points, spin-polarised, cell with vacuum): 27 min on 32 vCPUs (Intel Xeon).", "r²SCAN single point with band energies, 5 runs (spin-polarised): from 25 s (72 atoms, 9 k-points, bands at 1 k-point) to 21 min (216 atoms, 10 k-points, bands at 10 k-points, cell with vacuum) on 16 vCPUs, summing to 49 min.", "r²SCAN relaxation in a fixed cell, with its SCF unconverged (72 atoms, 8 k-points, spin-polarised, cell with vacuum, 2 steps): 41 min on 16 vCPUs (AMD EPYC).", "r²SCAN relaxation in a fixed cell (72 atoms, 8 k-points, spin-polarised, cell with vacuum, 9 steps): 2.0 h on 32 vCPUs (AMD EPYC).", "HSE06 single point with band energies (72 atoms, 9 k-points, bands at 3 k-points, spin-polarised): 2.7 min on 32 vCPUs (AMD EPYC).", "HSE06 single point (72 atoms, 6 k-points, cell with vacuum): 3.4 h on 16 vCPUs (AMD EPYC).", "Together these used 184 vCPU-hours.", "These runs were for 4 cuts of its faces together."]}}